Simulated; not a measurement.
{"formula": "Cr5S4", "space_group": "I4/m", "property": "altermagnetism and spin splitting", "method": {"name": "r²SCAN", "program": "dft", "known_error": "Its classing of a given order agreed with a second analysis for all 137 antiferromagnets in our tests, so it is as sure as the calculated order and structure."}, "notes": ["These values belong to the calculated collinear order, which may well not be the real one, and another order would have others.", "The remaining notes are on the crystal's structure and ground state.", "r²SCAN can give a metal moments that are too large, or that the real one lacks, and can choose the wrong order.", "r²SCAN's large moments on Cr made several metals' volumes over 5% too large in our tests.", "r²SCAN puts the magnetic metals Cr, Fe and Co too low in energy beside many of their compounds, so this crystal's energy above the hull may be too high."], "structure": {"cell": {"a": 9.192, "c": 3.505}, "sites": [["Cr", "2a", 0, 0, 0], ["Cr", "8h", 0.2954, 0.3795, 0], ["S", "8h", 0.0627, 0.2548, 0]], "relaxed_in": "r²SCAN", "starting_structure": "a calculated one from the Open Quantum Materials Database"}, "values": {"is_altermagnet": false, "largest_spin_moment_within_a_sphere_μB": 3.23}, "ground_state": {"method": "r²SCAN", "program": "dft", "energy_above_hull_meV_per_atom": 65, "magnetic_order": "antiferromagnetic"}, "notes_on_the_results": {"notes": ["In the calculated order, spins are opposed in all of the Cr1–Cr2 pairs at 2.80 Å and in half of the Cr2–Cr2 pairs at 3.08 Å. An element's sites are numbered as they come in the structure. The real crystal's pattern can be another.", "It isn't an altermagnet, since a translation takes one spin's atoms to the other's, which makes the two spins' bands the same at every k-point. None of the orders that were searched is one."]}}